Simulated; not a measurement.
{"formula": "MnPd2", "space_group": "Pnma", "property": "magnetic ground state among collinear orders", "method": {"name": "r²SCAN", "program": "dft", "known_error": "On metals of V to Ni other than oxides and halides in our tests, it told rightly whether a magnet has a net moment or is an antiferromagnet in 82 of 96, made strong magnets' net moments 14% too large on average, and gave moments to 13 of 22 that have no magnetic order."}, "notes": ["The moments are spins alone, and a site's is that within a sphere whose radius is about 0.4 of its atom's shortest bond.", "A label such as Pd1 counts that element's sites, in the structure's order.", "r²SCAN can give a metal moments that are too large, or that the real one lacks, and can choose the wrong order.", "r²SCAN's large moments on Mn made several metals' volumes over 5% too large in our tests."], "caution": "Some of these results are doubtful; see the notes after them.", "structure": {"cell": {"a": 5.465, "b": 4.005, "c": 8.144}, "sites": [["Mn", "4c", 0.1465, 0.25, 0.0932], ["Pd", "4c", 0.0956, 0.25, 0.7617], ["Pd", "4c", 0.1428, 0.25, 0.4237]], "relaxed_in": "r²SCAN", "starting_structure": "a calculated one from the Materials Project"}, "values": {"magnetic_order": "antiferromagnetic", "kind_of_order_is_decided_in_this_method": true, "net_moment_μB_per_formula_unit": 0.0, "site_moments_μB": {"Mn": [4.16, -4.16], "Pd1": [0.06, -0.06]}, "list_of_orders": [{"order": "the ground state's order (spins opposed in all of the Mn–Mn pairs at 3.13 Å, none at 3.67 Å and none at 6.23 Å)", "energy_meV_per_magnetic_atom": -71}, {"order": "spins opposed in all of the Mn–Mn pairs at 3.13 Å, all at 3.67 Å and all at 6.23 Å", "energy_meV_per_magnetic_atom": -35}, {"order": "spins opposed in half of the Mn–Mn pairs at 3.13 Å, half at 3.67 Å and half at 6.23 Å", "energy_meV_per_magnetic_atom": -29}, {"order": "spins opposed in half of the Mn–Mn pairs at 3.13 Å, none at 3.67 Å and none at 6.23 Å", "energy_meV_per_magnetic_atom": -26}, {"order": "parallel spins", "energy_meV_per_magnetic_atom": 0}]}, "ground_state": {"method": "r²SCAN", "program": "dft", "energy_above_hull_meV_per_atom": 0}, "notes_on_the_results": {"notes": ["By their coarse meshes of k-points, the list's energies can be several meV off.", "Spins are opposed in all of the Mn–Mn pairs at 2.98 Å and in none at 3.74 Å. The spins form alternating (010) layers, 2.0 Å apart.", "This is the lowest state found from 12 collinear starts. The list's distances and energies, per Mn, are from rougher runs with fewer k-points, on the structure relaxed from parallel spins. With the two compared states relaxed and with the full k-points, this state lies 88 meV per Mn below parallel spins. The list leaves out further states, from −22 up."]}}